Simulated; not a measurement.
{"material": "amorphous Al₀.₅Zr₀.₅O₁.₂₇N₀.₃₂ on monolayer MoSe₂", "family": "amorphous insulators on monolayer channels", "design": {"channel": "MoSe2", "host": "Zr", "guest": "Al", "share": 0.5, "nitrogen": 0.2}, "what": "one periodic stack of amorphous Al₀.₅Zr₀.₅O₁.₂₇N₀.₃₂ and monolayer MoSe₂, with two interfaces", "formula": "Al26Mo12Zr26H8N18O68Se24", "method": "A stack is periodic, with one perfect trigonal prismatic sheet of 12 formula units between the two faces of a film of the insulator. The film was melted and quenched alone by the learned potential PET-MAD, with every mass set to 25 u, and four hydrogens on each face, which extra anions balance (two H₂O in an oxide). Restraints kept it within 21 Å, the anions apart, and each hydrogen on an anion near its face. That potential, with D3's dispersion, laid the sheet on the film and set the stack's height. Then r²SCAN+rVV10 relaxed its atoms for up to about eight steps at Γ, and r²SCAN at one other k-point lined up the sheet and the film's middle by the potentials at their atoms. The insulator's edges are medians over 6 cells of the glass alone, which PET-MAD quenched and r²SCAN relaxed. They are from PBE0 with 1/ε∞ of exact exchange, in one snapshot of PET-MAD's zero-point and 300 K vibrations. The sheet is cut from the 2H crystal, as r²SCAN+rVV10 relaxes that. Its edges are the free sheet's in HSE06, each moved as spin–orbit coupling moves r²SCAN's. The code is our DFT code, but for the crystal, the spin–orbit shifts and the glass's ε∞, which are VASP's.", "check_against_measurements": {"summary": "This method failed its check, against 20 barriers for holes by photoemission on MoS₂ and WS₂ of one or more layers. A change of insulator was 1.31 eV off (root mean square), where 0.5 was allowed and predicting no change gives 1.28. The values were 1.0 eV off, and the worst, one each of TiO₂ and ZnO, 2.5 eV. Three changes of channel on silica were 0.95 eV off, against 0.57. Six conduction edges by internal photoemission were from 0.4 eV too low to 1.4 eV too high. These figures are from before hydrogen was tethered to the anions in the melt. The channel's gap, which the barrier for electrons subtracts, is unchecked, as are the density, the permittivity and the bonds.", "properties": {}}, "caveats": ["The barriers rest on the dipoles of the film's faces, which the potential and the assumed amount of hydrogen set, and the standard errors leave that out. The potential feels no long-range field, and nothing keeps a film unpolarised. So a stack's barriers are for the film's middle, between faces whose own can differ by 2 eV. An insulator that is grown on a sheet may meet it quite differently, and its screening of the sheet's gap isn't included.", "A stack has a gap if r²SCAN gives it over 0.3 eV at its one k-point. The others are averaged in, and the mean is unsound if they are the majority.", "By our own rule, a cell is partly crystallised if its cations' strongest Bragg peak is over half a perfect crystal's. Glassy ones have 0.15 to 0.4 of it, and some lie between.", "The hybrid's gaps of these glasses can miss those of real films by about 2 eV either way. Silica's is 9.9 eV against a measured 8.9 (Afanas'ev and Stesmans, 2000).", "The quick quench leaves defects in some films, such as molecules of water, or silicon with under four anions."], "this_stack": {"electron_barrier_ev": 0.761, "hole_barrier_ev": 2.361, "r2scan_gap_at_one_k_point_ev": 1.911}, "mean_of_all_stacks": {"electron_barrier_ev": 1.454, "hole_barrier_ev": 1.669, "percent_with_a_gap": 100.0}, "partly_crystallised": false, "strongest_bragg_peak_of_the_cations": 0.197, "closest_pair_across_without_hydrogen": {"atoms": "Se–O", "angstrom": 3.2}, "hydrogens_on_no_anion": 0, "oxygens_with_two_or_more_hydrogens": 0, "quench_ps": 14.1, "structure_from_learned_potential": {"lattice_angstrom": [[11.46, 0.0, 0.0], [-5.73, 9.924, 0.0], [0.0, 0.0, 26.023]], "sites_fractional": [["Mo", 0.1739, 0.6706, 0.0694], ["Se", 0.8408, 0.337, 0.0061], ["Se", 0.8406, 0.3379, 0.1332], ["Mo", 0.3432, 0.0048, 0.0693], ["Se", 0.0075, 0.6708, 0.0054], ["Se", 0.0074, 0.6703, 0.1333], ["Mo", 0.1739, 0.1722, 0.0699], ["Se", 0.8413, 0.8387, 0.0057], ["Se", 0.8399, 0.8373, 0.1331], ["Mo", 0.3412, 0.5043, 0.0699], ["Se", 0.0078, 0.171, 0.0061], ["Se", 0.0071, 0.1714, 0.1337], ["Mo", 0.5073, 0.8372, 0.0693], ["Se", 0.1742, 0.5036, 0.0062], ["Se", 0.1742, 0.5048, 0.1332], ["Mo", 0.5069, 0.3373, 0.0697], ["Se", 0.1735, 0.0036, 0.0076], ["Se", 0.1749, 0.0032, 0.1314], ["Mo", 0.6739, 0.6723, 0.0689], ["Se", 0.3404, 0.3372, 0.006], ["Se", 0.3408, 0.338, 0.1336], ["Mo", 0.8413, 0.0047, 0.0699], ["Se", 0.5063, 0.6704, 0.0056], ["Se", 0.5078, 0.6717, 0.1331], ["Mo", 0.6735, 0.1707, 0.0697], ["Se", 0.3409, 0.8376, 0.0055], ["Se", 0.3407, 0.8376, 0.1324], ["Mo", 0.8417, 0.5048, 0.0692], ["Se", 0.5077, 0.1719, 0.0059], ["Se", 0.5077, 0.1714, 0.1334], ["Mo", 0.0053, 0.8352, 0.0696], ["Se", 0.6735, 0.5039, 0.0058], ["Se", 0.6755, 0.5067, 0.1316], ["Mo", 0.0077, 0.3374, 0.0698], ["Se", 0.6745, 0.0047, 0.006], ["Se", 0.6733, 0.0038, 0.1333], ["Zr", 0.0168, 0.6915, 0.4495], ["Zr", 0.1691, 0.8432, 0.6186], ["Zr", 0.9767, 0.0147, 0.6061], ["O", 0.6603, 0.3855, 0.3362], ["O", 0.6352, 0.6121, 0.2941], ["Zr", 0.4221, 0.1932, 0.5413], ["O", 0.3471, 0.2222, 0.7138], ["N", 0.2604, 0.9595, 0.6799], ["N", 0.838, 0.3998, 0.594], ["Al", 0.6781, 0.4886, 0.2832], ["Al", 0.6617, 0.0706, 0.496], ["O", 0.674, 0.0458, 0.4312], ["O", 0.3142, 0.6322, 0.7053], ["O", 0.4255, 0.7861, 0.2515], ["Zr", 0.9341, 0.4231, 0.785], ["Zr", 0.2479, 0.0839, 0.3912], ["O", 0.9012, 0.4815, 0.7131], ["N", 0.6007, 0.3847, 0.5347], ["O", 0.3274, 0.7648, 0.3619], ["O", 0.5992, 0.6528, 0.5003], ["O", 0.8183, 0.9214, 0.3233], ["O", 0.4828, 0.2001, 0.6239], ["O", 0.5507, 0.4665, 0.437], ["O", 0.8064, 0.8811, 0.5563], ["Zr", 0.5559, 0.8322, 0.767], ["Al", 0.9608, 0.479, 0.6517], ["Zr", 0.8324, 0.4179, 0.386], ["O", 0.4096, 0.0714, 0.3635], ["Zr", 0.7371, 0.5152, 0.7319], ["O", 0.1008, 0.0152, 0.7652], ["Al", 0.2434, 0.3819, 0.6305], ["N", 0.1248, 0.5588, 0.8049], ["O", 0.1458, 0.6147, 0.4533], ["O", 0.0696, 0.4241, 0.5265], ["Al", 0.7098, 0.6306, 0.4519], ["N", 0.2753, 0.9826, 0.5536], ["Zr", 0.0196, 0.0828, 0.3017], ["O", 0.0647, 0.0935, 0.6791], ["Zr", 0.186, 0.6097, 0.5549], ["Al", 0.0258, 0.2458, 0.6997], ["O", 0.1506, 0.6493, 0.2804], ["O", 0.0029, 0.8555, 0.6182], ["N", 0.8029, 0.5178, 0.4622], ["Al", 0.5718, 0.2149, 0.3538], ["O", 0.4252, 0.6511, 0.7966], ["O", 0.3568, 0.682, 0.507], ["N", 0.3344, 0.802, 0.5964], ["Al", 0.4785, 0.3347, 0.6716], ["Zr", 0.9287, 0.2788, 0.5761], ["O", 0.8954, 0.1571, 0.3605], ["O", 0.6588, 0.4036, 0.6654], ["O", 0.2737, 0.3384, 0.7971], ["O", 0.8534, 0.1084, 0.7155], ["O", 0.0854, 0.6291, 0.6257], ["Zr", 0.5, 0.9453, 0.3836], ["N", 0.9135, 0.4097, 0.3192], ["O", 0.017, 0.3129, 0.7619], ["O", 0.8674, 0.1359, 0.2688], ["Al", 0.6265, 0.3751, 0.4627], ["Al", 0.998, 0.5878, 0.3072], ["Al", 0.1093, 0.4335, 0.4542], ["O", 0.9422, 0.3591, 0.4287], ["O", 0.4567, 0.2532, 0.8158], ["O", 0.8534, 0.708, 0.7323], ["Al", 0.8802, 0.8886, 0.3815], ["N", 0.0591, 0.037, 0.5289], ["O", 0.1159, 0.2514, 0.5885], ["Zr", 0.2545, 0.5059, 0.7652], ["O", 0.6352, 0.2644, 0.4192], ["O", 0.6675, 0.1392, 0.643], ["O", 0.8644, 0.6026, 0.2737], ["O", 0.3775, 0.8763, 0.4498], ["O", 0.5909, 0.8813, 0.3306], ["Zr", 0.4724, 0.0377, 0.6797], ["N", 0.7902, 0.8824, 0.6589], ["O", 0.9721, 0.11, 0.8416], ["Al", 0.745, 0.0381, 0.3176], ["O", 0.9684, 0.627, 0.3744], ["O", 0.4075, 0.395, 0.6258], ["O", 0.7458, 0.4235, 0.7948], ["Zr", 0.1508, 0.1441, 0.8258], ["O", 0.5265, 0.1172, 0.8835], ["Al", 0.7274, 0.7662, 0.6058], ["Al", 0.4105, 0.3289, 0.7702], ["O", 0.5055, 0.7503, 0.4201], ["Zr", 0.8857, 0.8936, 0.7255], ["O", 0.8724, 0.7491, 0.4836], ["O", 0.6126, 0.0078, 0.8043], ["O", 0.3402, 0.3508, 0.5293], ["O", 0.8542, 0.1003, 0.6105], ["Al", 0.5302, 0.7559, 0.4874], ["N", 0.3007, 0.2784, 0.3705], ["Zr", 0.5199, 0.5097, 0.5607], ["O", 0.7376, 0.7217, 0.3937], ["Al", 0.261, 0.4143, 0.3456], ["O", 0.5853, 0.9073, 0.5219], ["O", 0.5331, 0.4564, 0.731], ["N", 0.1051, 0.263, 0.4632], ["N", 0.0571, 0.986, 0.3605], ["O", 0.8286, 0.1747, 0.5114], ["N", 0.3136, 0.1608, 0.4695], ["O", 0.729, 0.616, 0.588], ["O", 0.1185, 0.3075, 0.3071], ["N", 0.5472, 0.8982, 0.6889], ["O", 0.5432, 0.1457, 0.7395], ["N", 0.2217, 0.0893, 0.8863], ["Al", 0.3106, 0.693, 0.2989], ["N", 0.7494, 0.8854, 0.7766], ["Al", 0.7323, 0.0198, 0.6628], ["Al", 0.1562, 0.2233, 0.5235], ["O", 0.9976, 0.3468, 0.6523], ["O", 0.6434, 0.1171, 0.3346], ["Zr", 0.906, 0.1611, 0.437], ["O", 0.8699, 0.9634, 0.4416], ["N", 0.2651, 0.4939, 0.4123], ["O", 0.0827, 0.0356, 0.2418], ["O", 0.5899, 0.374, 0.2355], ["O", 0.2745, 0.5336, 0.6025], ["Zr", 0.3368, 0.3654, 0.4404], ["O", 0.1344, 0.8922, 0.447], ["Al", 0.3149, 0.6806, 0.4232], ["Zr", 0.8275, 0.5442, 0.5456], ["O", 0.033, 0.6629, 0.5313], ["O", 0.2052, 0.3625, 0.696], ["Zr", 0.5818, 0.7033, 0.3415], ["Al", 0.1805, 0.9985, 0.5004], ["Al", 0.9539, 0.285, 0.3071], ["Zr", 0.4162, 0.7203, 0.6438], ["O", 0.5429, 0.111, 0.522], ["Zr", 0.3967, 0.9036, 0.5259], ["Zr", 0.5965, 0.198, 0.8148], ["O", 0.8052, 0.2515, 0.8253], ["Al", 0.8993, 0.9081, 0.5008], ["Al", 0.1981, 0.0662, 0.7073], ["O", 0.5487, 0.6784, 0.605], ["Zr", 0.8248, 0.0947, 0.7959], ["O", 0.3748, 0.5766, 0.3179], ["Al", 0.6698, 0.2875, 0.623], ["H", 0.1139, 0.0166, 0.2105], ["H", 0.529, 0.3877, 0.2146], ["H", 0.8802, 0.6917, 0.266], ["H", 0.3896, 0.8068, 0.2217], ["H", 0.5484, 0.0539, 0.8985], ["H", 0.171, 0.6526, 0.8204], ["H", 0.1638, 0.0248, 0.9142], ["H", 0.3173, 0.1055, 0.8885]]}, "structure_after_r2scan": {"lattice_angstrom": [[11.46, 0.0, 0.0], [-5.73, 9.924, 0.0], [0.0, 0.0, 26.023]], "sites_fractional": [["Mo", 0.2314, 0.7096, 0.069], ["Se", 0.8987, 0.3763, 0.0053], ["Se", 0.8986, 0.3763, 0.1333], ["Mo", 0.4006, 0.044, 0.0688], ["Se", 0.0648, 0.7096, 0.0052], ["Se", 0.0652, 0.7092, 0.1333], ["Mo", 0.2311, 0.2099, 0.0695], ["Se", 0.8991, 0.8769, 0.0052], ["Se", 0.8977, 0.8756, 0.1331], ["Mo", 0.3988, 0.5438, 0.0691], ["Se", 0.0654, 0.2098, 0.0052], ["Se", 0.0646, 0.2099, 0.1335], ["Mo", 0.5658, 0.8759, 0.0688], ["Se", 0.2317, 0.5429, 0.0052], ["Se", 0.232, 0.5436, 0.1331], ["Mo", 0.5655, 0.376, 0.0694], ["Se", 0.2326, 0.0434, 0.0063], ["Se", 0.2335, 0.043, 0.1325], ["Mo", 0.7317, 0.7097, 0.0687], ["Se", 0.3983, 0.376, 0.0055], ["Se", 0.398, 0.3771, 0.1328], ["Mo", 0.899, 0.0434, 0.0693], ["Se", 0.5651, 0.7093, 0.0048], ["Se", 0.5657, 0.71, 0.133], ["Mo", 0.7319, 0.2097, 0.0692], ["Se", 0.3989, 0.8764, 0.0049], ["Se", 0.3993, 0.8769, 0.132], ["Mo", 0.8989, 0.5432, 0.0692], ["Se", 0.5664, 0.2108, 0.0051], ["Se", 0.566, 0.2094, 0.1332], ["Mo", 0.0648, 0.8755, 0.0694], ["Se", 0.7317, 0.5424, 0.0053], ["Se", 0.7325, 0.544, 0.1328], ["Mo", 0.0654, 0.3763, 0.0693], ["Se", 0.7324, 0.0434, 0.0052], ["Se", 0.7316, 0.0425, 0.1331], ["Zr", 0.0057, 0.6847, 0.4491], ["Zr", 0.1545, 0.8352, 0.6193], ["Zr", 0.9627, 0.0091, 0.606], ["O", 0.6515, 0.379, 0.3356], ["O", 0.6237, 0.6048, 0.2959], ["Zr", 0.4111, 0.183, 0.541], ["O", 0.3281, 0.2119, 0.7147], ["N", 0.2461, 0.953, 0.6797], ["N", 0.826, 0.3958, 0.5947], ["Al", 0.6688, 0.4837, 0.2829], ["Al", 0.6494, 0.0606, 0.4964], ["O", 0.6615, 0.0359, 0.4316], ["O", 0.344, 0.6384, 0.7128], ["O", 0.4182, 0.7883, 0.253], ["Zr", 0.9131, 0.4043, 0.7868], ["Zr", 0.2388, 0.0786, 0.3908], ["O", 0.8815, 0.4652, 0.715], ["N", 0.5913, 0.3763, 0.5348], ["O", 0.3185, 0.7587, 0.3614], ["O", 0.5855, 0.6419, 0.5006], ["O", 0.813, 0.9177, 0.3223], ["O", 0.466, 0.1945, 0.6236], ["O", 0.5399, 0.4584, 0.4367], ["O", 0.7946, 0.8749, 0.5553], ["Zr", 0.5144, 0.7965, 0.7651], ["Al", 0.9447, 0.4698, 0.6535], ["Zr", 0.8228, 0.4114, 0.3858], ["O", 0.4011, 0.0659, 0.3639], ["Zr", 0.7181, 0.4996, 0.7344], ["O", 0.0748, 0.0015, 0.763], ["Al", 0.23, 0.3749, 0.6324], ["N", 0.1056, 0.5436, 0.8052], ["O", 0.1335, 0.6075, 0.4515], ["O", 0.0577, 0.418, 0.5272], ["Al", 0.6978, 0.6232, 0.4518], ["N", 0.2624, 0.9745, 0.553], ["Zr", 0.0127, 0.0789, 0.3], ["O", 0.0512, 0.0927, 0.6782], ["Zr", 0.1728, 0.6012, 0.5578], ["Al", 0.0104, 0.2366, 0.701], ["O", 0.1413, 0.6474, 0.2801], ["O", 0.9908, 0.8517, 0.6204], ["N", 0.7933, 0.5115, 0.4617], ["Al", 0.563, 0.2089, 0.3534], ["O", 0.3986, 0.6266, 0.8056], ["O", 0.3416, 0.6721, 0.5085], ["N", 0.3191, 0.7935, 0.5967], ["Al", 0.4616, 0.3262, 0.6732], ["Zr", 0.9141, 0.2725, 0.5766], ["O", 0.8834, 0.1516, 0.3607], ["O", 0.6414, 0.3953, 0.6664], ["O", 0.2505, 0.3187, 0.7986], ["O", 0.8344, 0.0978, 0.7158], ["O", 0.0711, 0.6217, 0.6288], ["Zr", 0.4903, 0.9394, 0.3834], ["N", 0.9055, 0.4054, 0.3195], ["O", 0.0043, 0.3023, 0.7632], ["O", 0.8589, 0.1295, 0.2687], ["Al", 0.6164, 0.3684, 0.4625], ["Al", 0.9877, 0.5831, 0.3066], ["Al", 0.0979, 0.4277, 0.4548], ["O", 0.9305, 0.3514, 0.4292], ["O", 0.4388, 0.2393, 0.818], ["O", 0.8343, 0.6929, 0.7298], ["Al", 0.8716, 0.8832, 0.3806], ["N", 0.0483, 0.0317, 0.5293], ["O", 0.1044, 0.2459, 0.5893], ["Zr", 0.2373, 0.4897, 0.7684], ["O", 0.6262, 0.2587, 0.4188], ["O", 0.6525, 0.1348, 0.6414], ["O", 0.8538, 0.5956, 0.2727], ["O", 0.3644, 0.8659, 0.4494], ["O", 0.5842, 0.8746, 0.3325], ["Zr", 0.4592, 0.032, 0.679], ["N", 0.7751, 0.8759, 0.6572], ["O", 0.9328, 0.0782, 0.8387], ["Al", 0.7363, 0.0309, 0.3174], ["O", 0.9571, 0.6213, 0.3739], ["O", 0.3949, 0.3917, 0.6274], ["O", 0.7308, 0.4112, 0.7974], ["Zr", 0.1154, 0.1248, 0.8251], ["O", 0.4964, 0.0817, 0.8822], ["Al", 0.7139, 0.7594, 0.6044], ["Al", 0.3908, 0.3131, 0.7725], ["O", 0.4919, 0.7387, 0.421], ["Zr", 0.8626, 0.8756, 0.7246], ["O", 0.8598, 0.7405, 0.4848], ["O", 0.5737, 0.976, 0.8012], ["O", 0.3287, 0.3436, 0.5294], ["O", 0.8393, 0.0931, 0.6098], ["Al", 0.5149, 0.7441, 0.4884], ["N", 0.2908, 0.2729, 0.3701], ["Zr", 0.5084, 0.4998, 0.5614], ["O", 0.7279, 0.7172, 0.3941], ["Al", 0.2495, 0.4086, 0.3453], ["O", 0.5706, 0.8972, 0.522], ["O", 0.5143, 0.4423, 0.7338], ["N", 0.0939, 0.2575, 0.4641], ["N", 0.0489, 0.9837, 0.3594], ["O", 0.8159, 0.1678, 0.5114], ["N", 0.3037, 0.1539, 0.4687], ["O", 0.7164, 0.6088, 0.5882], ["O", 0.1076, 0.3016, 0.307], ["N", 0.5337, 0.8949, 0.6862], ["O", 0.5304, 0.1417, 0.7388], ["N", 0.1826, 0.056, 0.8821], ["Al", 0.3005, 0.688, 0.2983], ["N", 0.7125, 0.8562, 0.771], ["Al", 0.7168, 0.0129, 0.6619], ["Al", 0.1438, 0.2186, 0.5246], ["O", 0.9802, 0.3364, 0.6532], ["O", 0.6331, 0.1094, 0.3343], ["Zr", 0.8959, 0.1545, 0.4373], ["O", 0.8626, 0.9575, 0.441], ["N", 0.2528, 0.486, 0.4119], ["O", 0.0893, 0.0411, 0.2411], ["O", 0.5786, 0.3704, 0.2355], ["O", 0.2574, 0.5273, 0.6068], ["Zr", 0.3241, 0.3584, 0.4403], ["O", 0.1188, 0.8859, 0.4464], ["Al", 0.3027, 0.6736, 0.4224], ["Zr", 0.8168, 0.5398, 0.5454], ["O", 0.0233, 0.6567, 0.5316], ["O", 0.1904, 0.3596, 0.6975], ["Zr", 0.5682, 0.6939, 0.3431], ["Al", 0.1687, 0.9929, 0.4995], ["Al", 0.9427, 0.2787, 0.3067], ["Zr", 0.4104, 0.7177, 0.6437], ["O", 0.5299, 0.1005, 0.5222], ["Zr", 0.3821, 0.8929, 0.5258], ["Zr", 0.5707, 0.1758, 0.8159], ["O", 0.7757, 0.2243, 0.8227], ["Al", 0.889, 0.9012, 0.5005], ["Al", 0.1789, 0.0568, 0.7067], ["O", 0.5351, 0.6729, 0.6025], ["Zr", 0.7836, 0.0616, 0.7936], ["O", 0.3627, 0.5705, 0.3174], ["Al", 0.6545, 0.2837, 0.6225], ["H", 0.1478, 0.02, 0.2217], ["H", 0.5181, 0.3842, 0.2142], ["H", 0.8735, 0.6798, 0.2571], ["H", 0.385, 0.8132, 0.2235], ["H", 0.503, 0.0053, 0.8935], ["H", 0.1503, 0.6315, 0.8251], ["H", 0.1273, 0.9892, 0.9098], ["H", 0.2806, 0.0796, 0.8852]]}, "definitions": "The barrier for holes is the channel's valence edge less the insulator's, and that for electrons is the insulator's conduction edge less the channel's. By our own rule, the glass's valence edge passes over one filled level for every 20 anions, which in oxides usually puts it 0.2 to 0.7 eV under the highest, and with nitrogen can put it further. Its conduction edge passes over up to as many empty levels that are spread over fewer than ten atoms.", "run_times": ["r²SCAN and HSE06 on the channel in our DFT code, 2 runs (3 to 12 atoms): 10 to 58 s each on 16 vCPUs (AMD EPYC).", "melt, quench and vibrations of the glass with PET-MAD, 6 runs (114 atoms): 2,313 to 2,635 s each on 4 vCPUs (AMD EPYC).", "r²SCAN relaxation of the glass in our DFT code, 6 runs (114 atoms): 119 to 658 s each on 16 vCPUs (AMD EPYC).", "levels of the glass in our DFT code, once with HSE06 and twice with dielectric-dependent PBE0, 6 runs (114 atoms): 182 to 425 s each on 16 vCPUs (AMD EPYC, Intel Xeon).", "melt and quench of the film with PET-MAD, 16 runs (146 atoms): 2,467 to 2,744 s each on 4 vCPUs (AMD EPYC).", "relaxation of the sheet on the film with PET-MAD and D3, 16 runs (182 atoms): 464 to 958 s each on 4 vCPUs (AMD EPYC).", "r²SCAN+rVV10 relaxation of the stack in our DFT code, 16 runs (182 atoms): 94 to 191 s each on 16 vCPUs (AMD EPYC, Intel Xeon)."]}